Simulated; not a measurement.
{"formula": "LaAgIn2", "space_group": "I4/mmm", "property": "orbital make-up of the electronic states", "method": {"name": "r²SCAN, with Löwdin's projections of the states", "program": "our DFT code", "known_error": "In our tests on 61 crystals, our DFT code and VASP agreed within 0.05 eV on a centre and 1 point on a share nine times in ten, but another choice of orbitals often changes a share by 10 to 60% of itself, and typically moves a centre by 0.1 eV, or by 0.3 for an early metal's d and 0.7 for a metal's p."}, "notes": ["Our DFT code projects the states on free atoms' orbitals, made orthogonal by Löwdin's method, and our own script averages over energy, so counts and shares are approximate.", "A shell's centre is the mean energy of the middle 80% of its filled states, over all its element's atoms, and its marks are the means around their 10% and 90% points. Its count includes its share of the bonds, so a formally empty shell has one too.", "Energies are from the Fermi level, and states are counted down to −12 eV, or −17 for La 5d, In 5s and In 5p. A shell may have gaps between its marks, so its centre is a mean and needn't be a level. Weight in a distant band can pull a mark far out, and the centre too.", "Densities of states are of both spins, and are converged to about 5%, except beside narrow peaks and in dips. Those at the Fermi level are averaged over about 0.1 eV, so beside a steep edge they take in its tail.", "The rest of the states lies in shells that aren't named, such as most elements' outer s, or in no orbital, as between the atoms. Most metals' empty p shells aren't projected on, so their neighbours' counts and shares take in part of that weight.", "The d shell of La is wide enough to take in part of the neighbours' states, so its weight in the filled states and at the Fermi level can be too high.", "The f shell of La is empty in the free atom, so its count is mixed in from other states, and its weight in the filled states and at the Fermi level depends much on the projection.", "These states are calculated without spin–orbit coupling, which would split In 5p."], "values": {"filled_shells": {"La 5d": {"electrons_per_atom": 2.5, "centre_eV": -2.09, "lower_mark_eV": -5.7, "upper_mark_eV": -0.4}, "La 4f": {"electrons_per_atom": 0.1, "centre_eV": -1.66, "lower_mark_eV": -5.2, "upper_mark_eV": -0.1}, "Ag 4d": {"electrons_per_atom": 9.7, "centre_eV": -5.04, "lower_mark_eV": -5.7, "upper_mark_eV": -4.4}, "In 5s": {"electrons_per_atom": 1.2, "centre_eV": -5.15, "lower_mark_eV": -7.2, "upper_mark_eV": -2.2}, "In 5p": {"electrons_per_atom": 1.9, "centre_eV": -2.16, "lower_mark_eV": -5.8, "upper_mark_eV": -0.4}}, "states_at_the_fermi_level_per_eV_per_atom": 0.44, "mean_states_per_eV_per_atom_in_ranges_from_the_fermi_level": {"−1.5 to 0 eV": 0.61, "−0.3 to 0 eV": 0.49, "0 to 0.3 eV": 0.36, "0 to 1.5 eV": 0.48}, "shares_at_the_fermi_level_percent": {"In 5p": 43, "La 5d": 32, "In 5s": 9, "La 4f": 6, "Ag 4d": 2, "the rest": 7}, "states_at_the_fermi_level_per_eV_per_atom_of_its_element": {"La 5d": 0.57, "La 4f": 0.1, "Ag 4d": 0.043, "In 5s": 0.076, "In 5p": 0.38}}, "structure": {"cell": {"a": 4.873, "c": 17.19}, "sites": [["La", "4e", 0, 0, 0.1333], ["Ag", "4d", 0, 0.5, 0.25], ["In", "4c", 0, 0.5, 0], ["In", "4e", 0, 0, 0.3545]], "relaxed_in": "r²SCAN", "starting_structure": "a guess, made by putting other elements into a known structure and scaling its cell"}, "ground_state": {"method": "r²SCAN", "program": "our DFT code", "energy_above_hull_meV_per_atom": 38, "magnetic_order": "none"}, "notes_on_the_results": {"notes": ["Within 1.5 eV of the Fermi level the density of states, per eV and atom and averaged over about 0.1 eV, is highest (0.85) at −0.90 eV. It stays above half of that from −1.63 to −0.38 eV, which reaches beyond those 1.5 eV. Within 1.5 eV of the Fermi level it is lowest (0.33) at +0.20 eV.", "The remaining notes are on the crystal's structure and ground state.", "Another structure of this formula, one from Alexandria in space group Cmcm, lies 33 meV per atom below the crystal."]}, "run_times": {"this_property": ["Our DFT code, r²SCAN single point with density of states (8 atoms, 8×8×8 k-mesh, 14×14×14 k-mesh for the density of states): 36 s on 16 vCPUs (Intel Xeon)."]}}